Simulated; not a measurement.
{"formula": "La4SnSbO", "space_group": "Cmcm", "property": "magnetic ground state among collinear orders", "method": {"name": "r²SCAN+rVV10", "program": "dft", "known_error": "On metals with no moment on V to Ni or in an f shell in our tests, it told rightly whether a magnet has a net moment or is an antiferromagnet in 4 of 7, gave moments to 7 of 18 that have no magnetic order, and made weak magnets' moments several times too large. Its competing phases and elements may have used any of our builds. Put on one zero, their energies agreed within 0.13 meV per atom in nine of ten, but about one magnetic run in fifty ended in another state."}, "notes": ["The moments are spins alone, and a site's is that within a sphere whose radius is about 0.4 of its atom's shortest bond.", "A label such as La1 counts that element's sites, in the structure's order.", "The values with spin–orbit coupling rest on a further run, with no atom moved and the spins started along c. All the others leave it out.", "The polarisation is averaged over about 0.1 eV.", "r²SCAN+rVV10 can give a metal moments that are too large, or that the real one lacks, and can choose the wrong order."], "caution": "Some of these results are doubtful; see the notes after them.", "values": {"magnetic_order": "ferromagnetic", "kind_of_order_is_decided_in_this_method": true, "net_moment_μB_per_formula_unit": 2.06, "magnetisation_T": 0.12, "site_moments_μB": {"La1": 0.28, "La2": 0.07, "La3": 0.11, "Sn": -0.05, "O": 0.03}, "spin_polarisation_at_fermi_level_percent": 27, "with_spin_orbit": {"sizes_of_spin_moments_μB": {"La": {"from": 0.07, "to": 0.27}}, "net_spin_moment_μB_per_formula_unit": 1.87}, "without_it_on_the_same_k_points": {"sizes_of_spin_moments_μB": {"La": {"from": 0.07, "to": 0.27}}, "net_spin_moment_μB_per_formula_unit": 1.87}, "list_of_orders": [{"order": "parallel spins", "energy_meV_per_magnetic_atom": 0}, {"order": "spins opposed in none of the La1–La1 pairs at 4.12 Å, none at 6.71 Å and all at 8.20 Å", "energy_meV_per_magnetic_atom": 18.1}, {"order": "spins opposed in none of the La1–La1 pairs at 4.12 Å, half at 6.71 Å and 1/4 at 8.20 Å", "energy_meV_per_magnetic_atom": 28}, {"order": "spins opposed in none of the La1–La1 pairs at 4.12 Å, all at 6.71 Å and half at 8.20 Å", "energy_meV_per_magnetic_atom": 63}]}, "structure": {"cell": {"a": 6.715, "b": 18.248, "c": 6.665}, "sites": [["La", "4c", 0, 0.0666, 0.25], ["La", "4c", 0, 0.423, 0.25], ["La", "8d", 0.25, 0.25, 0], ["Sn", "4c", 0, 0.8864, 0.25], ["Sb", "4c", 0, 0.6125, 0.25], ["O", "4c", 0, 0.2928, 0.25]], "relaxed_in": "r²SCAN+rVV10", "starting_structure": "a calculated one from the Alexandria database"}, "ground_state": {"method": "r²SCAN+rVV10", "program": "dft", "energy_above_hull_meV_per_atom": 41}, "notes_on_the_results": {"notes": ["By their coarse meshes of k-points, the list's energies can be several meV off.", "This is the lowest state found from ten collinear starts. The list's distances and energies, per magnetic atom, are from rougher runs with fewer k-points, on the structure relaxed from parallel spins. With the two compared states relaxed and with the full k-points, the best other state lies 10.9 meV per magnetic atom higher. Most of the moment lies outside the spheres of the atoms that count as magnetic, so these energies aren't couplings between those atoms' spins. The list leaves out further states, from +79 up. The atoms that count as magnetic here are 1/4 of the La."]}}